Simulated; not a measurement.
{"formula": "TiW", "space_group": "P2_1/m", "property": "surface energy and work function", "of": {"face": "(1 0 -1)", "termination": "Ti2W, with TiW2 at 1.30 Å beneath it as cut"}, "method": {"name": "r²SCAN on a slab", "program": "dft", "known_error": "In our r²SCAN tests on four faces of Fe and Ni, work functions were 0.25 to 1.0 eV too low, and Fe's mean surface energy matched measurement; other magnets' are untested."}, "notes": ["The slab was started in the crystal's magnetic order, and no other was tried at the face.", "The surface stress is rough: in our test on one face of a metal, it went from 0.8 to 1.9 N/m with the mesh and the thickness.", "The moments are sizes, for each element's outermost atoms, however deep those lie. Each is within a sphere whose radius is about 0.4 of its atom's shortest bond, so a change in that bond at the face changes the value by that alone.", "The slab is bare and stoichiometric. A learned potential (PET-OMat) chose its cut and starting positions, from which r²SCAN relaxed it. A reconstruction may have been missed, and no other thickness was tried.", "The values leave out spin–orbit coupling.", "The remaining notes are on the crystal's structure and ground state.", "r²SCAN can give a metal moments that are too large, or that the real one lacks, and can choose the wrong order."], "values": {"surface_energy_J_per_m2": 2.62, "work_function_eV": 3.79, "tensile_surface_stress_averaged_over_directions_N_per_m": 1.7, "outer_atoms_move_out_from_slab_middle_A": {"Ti": {"least": -0.15, "greatest": -0.03}, "W": -0.25}, "moment_within_spheres_of_topmost_atoms_μB": {"Ti": {"least": 0.35, "greatest": 1.28}}, "their_moment_within_spheres_in_the_crystal_μB": {"Ti": {"least": 0.19, "greatest": 0.61}}}, "structure": {"cell": {"a": 6.355, "b": 4.496, "c": 6.967, "beta": 103.06}, "sites": [["Ti", "2e", 0.0347, 0.25, 0.1675], ["Ti", "2e", 0.5488, 0.25, 0.1689], ["Ti", "2e", 0.7066, 0.25, 0.8269], ["W", "2e", 0.2067, 0.25, 0.8255], ["W", "2e", 0.373, 0.25, 0.5013], ["W", "2e", 0.8783, 0.25, 0.5069]], "relaxed_in": "r²SCAN", "starting_structure": "a calculated one from the Open Quantum Materials Database", "slab": {"atoms": 48, "thickness_A": 10.4, "surface_cell": {"a": 4.5, "b": 16.6, "gamma": 90.0}}}, "ground_state": {"method": "r²SCAN", "program": "dft", "energy_above_hull_meV_per_atom": 68, "magnetic_order": "antiferromagnetic"}, "notes_on_the_results": {"notes": ["The cut breaks 32.2 Ti–W (2.69 to 3.18 Å), 21.4 Ti–Ti (2.78 to 3.27 Å) and 10.7 W–W (2.77 to 3.20 Å) bonds per nm², for the two new faces together.", "The remaining notes are on the crystal's structure and ground state.", "Another structure of this formula, one from OQMD in space group Cmmm, lies 22 meV per atom below the crystal."]}, "run_times": {"this_property": ["The learned potential PET-OMat, first guess at the structure, which DFT may not use (24 atoms): 8 s on 4 vCPUs (AMD EPYC).", "The learned potential PET-OMat, screening and relaxations of candidate slabs, 3 runs (at most 96 atoms): from 58 s (1 face) to 2.5 min (14 faces) on 16 vCPUs, summing to 4.8 min.", "r²SCAN relaxation in a fixed cell, 3 runs (spin-polarised, cell with vacuum): from 95 s (24 atoms, 54 k-points, 6 steps) to 3.9 min (48 atoms, 27 k-points, 6 steps) on 16 vCPUs (AMD EPYC), summing to 9.4 min.", "r²SCAN single point, 6 runs (spin-polarised): from 79 s (24 atoms, 117 k-points, cell with vacuum) to 2.4 min (24 atoms, 572 k-points) on 16 vCPUs (AMD EPYC), summing to 12 min.", "Together these used 7.1 vCPU-hours.", "These runs were for 3 cuts of its faces together."]}}